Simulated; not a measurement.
{"step": "SiCl3F* → SiCl2F* + Cl*", "face": "Mo₅Si₃(110)", "about": "Part of a network of reactions for the thermal atomic layer deposition of Mo5Si3 on itself. The slab was cut from the crystal at rev-vdW-DF2's lattice (a = 9.661, c = 4.905 Å), and is 6.8 Å thick, with its lowest 39% of atoms held and Si outermost. In rev-vdW-DF2 it had the lowest surface energy of 18 endings of 3 low-index faces that aren't polar, each in its smallest cell, at chemical potentials midway between those of the film's equilibria with its two neighbouring solids. In rev-vdW-DF2's tests of this slab with Cl, CO and an adatom, a finer k-mesh than the energies' moved an energy of adsorption by up to 0.01 eV (0.7%), a wider cell (where the site was the same) by 0.010 eV (0.5%), and more held layers by 0.11 eV (5.8%), where the percentages are of those energies' mean size.", "method": "Plane-wave PAW DFT in our DFT code. rev-vdW-DF2 made the structures and vibrations, from starts that learned potentials proposed, and r²SCAN+rVV10, optB88-vdW and RPBE are single points on those structures. optB88-vdW is close kin to rev-vdW-DF2, so their agreement shows little, and RPBE has no dispersion, so it binds large fragments too weakly. A star marks what is adsorbed. Each fragment is alone in its cell on a clean face, where a film that grows is crowded and rough. Energies are electronic, with no zero-point energy unless they say so. The slab is Mo30Si24, with its lowest 21 atoms held, in a cell of 1.01 nm² by 25 Å, with a dipole correction. Its k-mesh is 2×2 shifted for structures and 3×3 for energies, which are extrapolated from a Gaussian smearing of 0.2 eV. Each energy had a search for lower electronic states. rev-vdW-DF2's also tested for a magnet, and the other methods have spin only where it found one. Wavenumbers are with the slab held still, so by the reduced mass the stretch of a bond to one of its atoms is too low, by up to about half where that atom is much the lighter. Reactants and products are each at their lowest found, and apart, from runs that aren't among those timed here. For a metal complex that any cycle doses, a whole silane, H2, O2, O3 and N2O, that is only among the forms in which it lands from the gas. Free molecules and solids were relaxed in rev-vdW-DF2 too, in cells and meshes of their own, and each method has one cutoff for them and the slab. Atoms count as bonded within 1.22 times the sum of their covalent radii plus 0.1 Å, and hollows of different stacking aren't told apart.", "search": "The learned potential PET-MAD began 18 scans and 40 guesses with the bonds half made, and refined the lowest, which it also tried at 24 other places. Another learned potential climbed from 32 copies of the lowest tops. DFT tried 4 of the lowest paths, and a lower one may exist. Moves between sites and conformers are taken to be faster than the step. One calculator jumped between all these structures, which is the likely cause of any warning on its trajectory's energy.", "known_errors": ["Against 15 barriers of small molecules on Ru, Rh, Ir and NiAl, derived from measurements (three are those of functionals that match molecular beams, one of them RPBE), the mean absolute error was 0.41 eV (46% of the mean size) in rev-vdW-DF2, 0.50 (55%) in r²SCAN+rVV10, 0.35 (39%) in optB88-vdW and 0.16 (18%) in RPBE. On average rev-vdW-DF2 put the 7 from the gas 0.56 eV (77%) too low, the 5 splittings on the surface 0.29 eV (31%) too low and the 3 recombinations 0.28 eV (22%) too high. In rev-vdW-DF2, 29 differences between them of over 0.2 eV (0.87 on average) were 58% off, and 86% had the right sign. So rev-vdW-DF2 missed our pass mark (0.2 eV and 25%, with differences under 50% off and 85% right in sign). RPBE met it. Trends between faces are barely tested. No measured case had a halogen, a precursor or a large ligand, or was on Mo or a silicide.", "A random 162 steps were searched again on PET-MAD alone, about three times as hard and from another seed. In rev-vdW-DF2 its top was over 0.1 eV lower (about 14% of a typical barrier) in 24, and that much higher in 11. Only 10 of the lower ones were converged saddles that lead to the products, and those were at most 0.5 eV lower.", "As a test of the program alone, VASP made r²SCAN+rVV10 single points on the same structures for 1099 steps of smaller fragments without spin. Its barriers differed from our DFT code's by a mean 0.004 eV (0.6% of their mean size), and by at most 0.03."], "outcome": "The top is a saddle that was converged on DFT's forces, with a negative curvature along its mode. DFT relaxations from its two sides gave the structures before and after it. Those could stop at 0.05 eV/Å, so either may be a shelf and no true minimum.", "top_above_the_reactants_eV": {"rev-vdW-DF2": 0.58, "r²SCAN+rVV10": 0.68, "optB88-vdW": 0.63, "RPBE": 0.83, "range": "0.25 eV, 37% of their mean size (0.10 eV without RPBE)"}, "top_above_the_free_molecule_eV": {"rev-vdW-DF2": 0.19, "r²SCAN+rVV10": 0.27, "optB88-vdW": 0.14, "RPBE": 1.04, "range": "0.90 eV, 220% of their mean size (0.13 eV without RPBE)", "signs": "agree"}, "reaction_energy_eV": {"rev-vdW-DF2": -1.52, "r²SCAN+rVV10": -1.47, "optB88-vdW": -1.45, "RPBE": -0.84, "range": "0.68 eV, 52% of their mean size (0.07 eV without RPBE)", "signs": "agree"}, "rates": {"about": "By transition-state theory, at kT/h over the highest in free energy of the top and the two sides, with no tunnelling, diffusion or count of equivalent paths. Where two fragments meet, a constant is per site, and is to be multiplied by both coverages. The adsorbate's atoms vibrate harmonically on a rigid slab, with imaginary modes and those under 50 cm⁻¹ raised to that, which understates the entropy of what is loosely bound.", "°C": [200, 300, 400], "forward": {"rev-vdW-DF2_zero_point_change_to_the_top_eV": -0.03, "rev-vdW-DF2_prefactor_over_the_top_at_300_°C_per_s": "1.0e+12", "log10_rate_constant_per_s": {"rev-vdW-DF2": [6.1, 7.1, 7.9], "r²SCAN+rVV10": [5.0, 6.3, 7.1], "optB88-vdW": [5.5, 6.7, 7.5], "RPBE": [3.4, 4.9, 6.0], "range": [2.7, 2.2, 1.9], "range_without_RPBE": [1.1, 0.8, 0.8]}}, "backward": {"rev-vdW-DF2_zero_point_change_to_the_top_eV": -0.01, "rev-vdW-DF2_prefactor_over_the_top_at_300_°C_per_s": "9.1e+12", "log10_rate_constant_per_s": {"rev-vdW-DF2": [-9.3, -5.4, -2.7], "r²SCAN+rVV10": [-9.8, -5.8, -3.0], "optB88-vdW": [-9.1, -5.3, -2.5], "RPBE": [-4.8, -1.7, 0.5], "range": [5.0, 4.1, 3.5], "range_without_RPBE": [0.7, 0.5, 0.5]}}, "from_the_gas": {"about": "Of an ideal gas that is trapped at every collision, and then either leaves or takes this step, on 15 sites a nm².", "collisions_per_site_and_s_at_10_Pa": [6500.0, 5900.0, 5500.0], "log10_chance_per_collision": {"rev-vdW-DF2": [-6.5, -6.0, -5.6], "r²SCAN+rVV10": [-7.3, -6.6, -6.1], "optB88-vdW": [-6.0, -5.5, -5.2], "RPBE": [-15.5, -13.4, -11.9], "range": [9.5, 7.9, 6.7], "range_without_RPBE": [1.3, 1.1, 0.9]}}}, "in_rev-vdW-DF2": {"apart": {"SiCl3F*": "no bond to the slab", "Cl*": "Cl to 2 Mo", "SiCl2F*": "Si to 1 Mo; Cl to 1 Mo"}, "along_the_path": {"before": {"eV_against_the_top_on_the_structures_mesh": -0.46, "parting_Si2–Cl3_Å": 2.03, "bonded": "no bond to the slab"}, "top": {"eV_against_the_top_on_the_structures_mesh": 0.0, "parting_Si2–Cl3_Å": 2.21, "bonded": "Cl to 1 Mo"}, "after": {"eV_against_the_top_on_the_structures_mesh": -1.64, "parting_Si2–Cl3_Å": 4.17, "bonded": "Si to 1 Si; Cl to 2 Mo"}}, "at_the_top": {"bonds_to_the_slab_Å": {"Cl3–Mo(s)": [2.57]}, "own_bonds_Å": {"F1–Si2": 1.6, "Si2–Cl3": 2.21, "Si2–Cl4": 2.07, "Si2–Cl5": 2.07}, "bader_charge_e": -0.28, "bader_charges_e": {"F1": -0.86, "Si2": 2.7, "Cl3": -0.69, "Cl4": -0.71, "Cl5": -0.71}, "work_function_eV": {"clean": 4.92, "with_it": 5.27}, "d_band_centre_of_the_bonded_atoms_when_clean_eV": -0.32, "largest_move_of_a_slab_atom_Å": 0.13, "wavenumbers_cm-1": "78i 25 32 53 71 86 140 170 196 234 249 327 477 522 837", "structure_Å": "F1 0.00 0.00 2.73; Si2 -1.11 1.16 2.81; Cl3 -0.65 2.95 1.60; Cl4 -0.59 2.08 4.59; Cl5 -3.04 0.53 3.23; Mo(s) -1.14 2.54 -0.89"}}, "notes": ["SiCl3F* is taken as it lands from the gas, with no full bond from its Si to the slab. A form with one may be much lower, and may be the one in which it lands on another face.", "In RPBE the reactant lies above the free molecule at this structure, so that method's rates here mean little."], "run_times": ["a search for a fragment's poses with the learned potential PET-MAD (59 atoms): 425 s on 16 vCPUs (AMD EPYC).", "a search for a step's saddles with the learned potential PET-MAD (59 atoms): 1,142 s on 16 vCPUs (Intel Xeon).", "rev-vdW-DF2 search for a saddle and its ends in our DFT code, with the learned potential PET-MAD choosing the steps, 2 runs (59 atoms): 250 to 1,565 s each on 16 vCPUs (AMD EPYC, Intel Xeon).", "rev-vdW-DF2 relaxation of a slab in our DFT code (54 atoms): 20 s on 16 vCPUs (AMD EPYC).", "rev-vdW-DF2 single point on a slab in our DFT code, with a search for lower electronic states, 3 runs (54 to 59 atoms): 17 to 528 s each on 16 vCPUs (AMD EPYC, Intel Xeon).", "r²SCAN+rVV10 single point on a slab in our DFT code, with a search for lower electronic states, 2 runs (54 to 59 atoms): 51 to 71 s each on 16 vCPUs (AMD EPYC).", "optB88-vdW single point on a slab in our DFT code, with a search for lower electronic states, 2 runs (54 to 59 atoms): 28 to 41 s each on 16 vCPUs (AMD EPYC, Intel Xeon).", "RPBE single point on a slab in our DFT code, with a search for lower electronic states, 2 runs (54 to 59 atoms): 41 to 90 s each on 16 vCPUs (Intel Xeon).", "searches for saddles and their ends with a learned potential, and not DFT (59 atoms): 23 s on one shared H100.", "rev-vdW-DF2 force constants of an adsorbate by finite differences in our DFT code (59 atoms): 359 s on 16 vCPUs (Intel Xeon)."]}